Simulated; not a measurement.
{"property": "how strain changes a hop's barrier", "host": "zinc-blende ZnSe", "formula": "ZnSe", "defect": "an interstitial Ni", "symbol": "Ni_i", "method": "Plane-wave PAW DFT, in a supercell of 256 sites with one k-point away from Γ, Gaussian smearing of 0.01 eV and no symmetry, at 0 K and without vibrations, dispersion or spin–orbit coupling. The starts are the lowest form and the highest saddle of the lowest path for long-range travel that a search with elastic bands had found in r²SCAN, without strain and with an older build. r²SCAN relaxed the atoms to 0.005 eV/Å without strain, and to 0.01 at each strain of the series. The saddle, to twice those forces, came from a minimum-mode search that tested its curvature and order once but not its ends, and was mostly followed by relaxations across that mode and our own Newton steps along it. HSE06 and PBEsol each moved the atoms again, without strain. Each method has its own lattice and elastic constants, and its cutoff's middle is 570 eV in r²SCAN, 390 eV in HSE06 and 390 eV in PBEsol. Each relaxed cell was searched for lower electronic states. A strained one starts from the unstrained structure and magnetic order, so another form may come lower under strain. Dipoles come from the stress less the perfect supercell's, averaged over the defect's own symmetry.", "known_error": "This kind missed its check against measurements. The main methods missed five measured migration volumes, all small, by 93% of their mean size on average. Only one was in a host with a gap, germanium, where r²SCAN has the right sign but over twice the size. No saddle's anisotropy was checked. A migration volume can depend on the supercell's size, mostly in oxides and Ge. In r²SCAN a larger supercell changed 13 of 77 migration volumes by over 10% and 0.5 Å³, with a median of 19% among those. Ten of them were among the 32 in oxides, and two among the five in Ge.", "definitions": "Strain and stress are positive in tension. The conventional cell's a lies along x and its b in the plane of x and y, and tensors are listed as xx, yy, zz, yz, xz and xy. The elastic dipole is minus the formation energy's slope in the strain, with the atoms' chemical potentials fixed. The relaxation volume is that energy's slope in the pressure, where 1 Å³ is 6.24 meV/GPa. It's the crystal's change of volume at a fixed number of sites. An atom's listed neighbours are only its nearest, and may leave out bonds that are over about a tenth longer. The barrier is the saddle's energy over the lowest form's, which needn't lie beside it, and leaves out the defect's formation. The migration dipole is the saddle's less the mean over the lowest form's orientations, and a positive migration volume means that pressure raises the barrier. Under biaxial strain the crystal is a film on the named plane with a free face, and under uniaxial stress a bar along the named direction with free sides, both by linear elasticity. Slopes are for the printed orientation under each equivalent plane or direction. The series takes at each sign the one that lowers the energy most, as if the defect could turn, and does so for the form and the saddle separately, so it gives the easiest copy of this hop, which needn't be enough for long-range travel. The barrier's slopes hold only while a strain splits the lowest form's orientations by less than kT.", "notes": ["This charge needn't be the stable one at a given Fermi level."], "host_crystal": {"space_group": "F-43m", "a_b_c_Å": {"r²SCAN": [5.667, 5.667, 5.667], "HSE06": [5.701, 5.701, 5.701], "PBEsol": [5.634, 5.634, 5.634]}, "volume_per_atom_Å3": {"r²SCAN": 22.74, "HSE06": 23.16, "PBEsol": 22.35}, "bulk_modulus_GPa": {"r²SCAN": 65, "HSE06": 62, "PBEsol": 65}, "elastic_constants_in_r²SCAN_GPa": {"C11": 90, "C12": 53, "C44": 41}, "band_gap_eV": {"r²SCAN": 1.88, "HSE06": 2.34, "PBEsol": 1.24}, "gap_under_pressure_meV_per_GPa": {"r²SCAN": 65.7, "HSE06": 72.1, "PBEsol": 60.9}}, "lowest_form": {"charge": 0, "net_spin_μB": 0, "structure_in_r²SCAN": {"point_group_within_0.04_Å": "3m", "in_words": "One Ni lies between the sites, with 3 Se at 2.38 Å and 3 Zn at 2.44 to 2.45 Å.", "nearest_atoms_Å": ["Ni 0.00 0.00 0.00", "Se 0.86 -0.86 2.05", "Se -2.05 -0.86 -0.86", "Se 0.86 2.04 -0.86", "Zn 2.33 0.53 0.53", "Zn -0.54 -2.33 0.53", "Zn -0.54 0.53 -2.33"]}, "Bader_charges_and_volumes_in_r²SCAN": "Ni +0.06 e and 14.7 Å³; the perfect host's Se -0.84 e and 30.9 Å³; the perfect host's Zn +0.84 e and 14.6 Å³", "elastic_dipole_eV": {"r²SCAN": [3.0, 3.0, 3.0, 1.0, -1.0, -1.0], "HSE06": [2.7, 2.7, 2.7, 0.8, -0.8, -0.8], "PBEsol": [2.9, 2.9, 2.9, 0.9, -0.9, -0.9]}, "relaxation_volume_Å3": {"r²SCAN": 7.4, "HSE06": 6.8, "PBEsol": 7.2}}, "saddle": {"charge": 0, "net_spin_μB": 0, "structure_in_r²SCAN": {"point_group_within_0.04_Å": "m", "in_words": "One Ni lies between the sites, with 1 Zn at 2.24 Å, 3 Se at 2.45 to 2.48 Å and 2 Zn at 2.69 Å. The host's other largest moves are Zn by 0.48 Å and Se by 0.32 Å.", "nearest_atoms_Å": ["Ni 0.00 0.00 0.00", "Zn 1.28 1.28 1.31", "Se -0.39 2.40 -0.35", "Se 2.40 -0.39 -0.35", "Se -0.38 -0.38 2.42", "Zn -1.80 0.94 -1.77", "Zn 0.94 -1.80 -1.77", "Se 2.61 2.61 2.64"]}, "Bader_charges_and_volumes_in_r²SCAN": "Ni +0.11 e and 13.9 Å³", "elastic_dipole_eV": {"r²SCAN": [2.7, 2.7, 2.7, 1.4, 1.4, 1.4], "HSE06": [2.4, 2.4, 2.4, 1.3, 1.3, 1.3], "PBEsol": [2.4, 2.4, 2.2, 1.4, 1.4, 1.3]}, "relaxation_volume_Å3": {"r²SCAN": 6.7, "HSE06": 6.2, "PBEsol": 5.8}}, "hop": {"largest_moves_between_its_ends": "Ni by (-1.7, 0.0, 1.7) Å", "barrier_eV": {"r²SCAN": 0.51, "HSE06": 0.52, "PBEsol": 0.41}, "migration_dipole_eV": {"r²SCAN": [-0.3, -0.3, -0.3, 1.4, 1.4, 1.4], "HSE06": [-0.2, -0.2, -0.3, 1.3, 1.3, 1.3], "PBEsol": [-0.5, -0.5, -0.7, 1.4, 1.4, 1.3]}, "migration_volume_Å3": {"r²SCAN": -0.8, "HSE06": -0.6, "PBEsol": -1.4}, "slopes_of_the_barrier": {"meV_per_%_of_biaxial_strain": {"(0 0 1), (0 1 0), (1 0 0)": {"r²SCAN": 3, "HSE06": 2, "PBEsol": 4}}, "meV_per_%_of_strain_under_uniaxial_stress": {"[1 1 0], [0 1 1], [1 0 1]": {"r²SCAN": -13, "HSE06": -12, "PBEsol": -11}, "[1 -1 0], [1 0 -1], [0 1 -1]": {"r²SCAN": 16, "HSE06": 14, "PBEsol": 16}}}, "classical_rates_with_an_assumed_prefactor_of_1e13_per_s": {"at_400_°C": {"log10_of_hops_per_s": {"r²SCAN": 9.2, "HSE06": 9.1, "PBEsol": 9.9}, "factor_at_1_GPa_of_pressure": {"r²SCAN": 1.1, "HSE06": 1.1, "PBEsol": 1.2}, "range_of_the_methods_in_decades": 0.8}}}, "agreement_of_the_methods": "Each of the defect's volumes and slopes has 3 methods. Of the 5 that aren't close to zero, they agree on every sign, and their range is a median 13% of the largest size.", "series_in_r²SCAN": {"hydrostatic_pressure": {"volume_change_%": [-1.5, 0.0, 1.5], "pressure_GPa": [1.02, 0.0, -0.95], "lowest_form": {"change_in_formation_energy_meV": [47, 0, -44], "mean_distance_from_Ni_to_its_3_nearest_Se_Å": [2.375, 2.382, 2.389]}, "saddle": {"change_in_formation_energy_meV": [41, 0, -41], "mean_distance_from_Ni_to_its_1_nearest_Zn_Å": [2.243, 2.237, 2.229]}, "barrier_eV": [0.502, 0.507, 0.511]}, "biaxial_strain_on_(0 0 1)_unless_another_is_named": {"strain_%": [-2.0, -1.0, 0.0, 1.0, 2.0], "stress_GPa": [-1.73, -0.84, 0.0, 0.78, 1.52], "volume_change_per_unit_strain": 0.83, "lowest_form": {"change_in_formation_energy_meV": [48, 25, 0, -25, -51], "mean_distance_from_Ni_to_its_3_nearest_Se_Å": [2.377, 2.379, 2.382, 2.386, 2.391]}, "saddle": {"plane": ["(0 1 0)", "(0 1 0)", null, "(0 0 1)", "(0 0 1)"], "change_in_formation_energy_meV": [30, 19, 0, -27, -67], "mean_distance_from_Ni_to_its_1_nearest_Zn_Å": [2.256, 2.245, 2.237, 2.237, 2.248]}, "barrier_eV": [0.49, 0.502, 0.507, 0.506, 0.491]}, "uniaxial_stress_along_[1 1 0]_unless_another_is_named": {"strain_%": [-1.0, 0.0, 1.0], "stress_GPa": [-0.83, 0.0, 0.8], "volume_change_per_unit_strain": 0.42, "lowest_form": {"direction": ["[1 1 0]", null, "[1 -1 0]"], "change_in_formation_energy_meV": [3, 0, -24], "mean_distance_from_Ni_to_its_3_nearest_Se_Å": [2.378, 2.382, 2.382]}, "saddle": {"direction": ["[1 0 -1]", null, "[1 1 0]"], "change_in_formation_energy_meV": [-5, 0, -28], "mean_distance_from_Ni_to_its_1_nearest_Zn_Å": [2.241, 2.237, 2.236]}, "barrier_eV": [0.499, 0.507, 0.503]}}, "run_times": ["r²SCAN relaxation and search for lower states of the perfect supercell, in the DFT code (256 atoms): 510 s on 32 vCPUs (Intel Xeon).", "r²SCAN relaxation and search for lower states, in the DFT code (257 atoms): 1,232 s on 32 vCPUs (AMD EPYC 9755).", "r²SCAN relaxations and searches for lower states under strain of the perfect supercell, in the DFT code, 6 runs (256 atoms): 1,043 to 2,419 s each on 32 vCPUs (AMD EPYC, AMD EPYC 9755, Intel Xeon).", "r²SCAN relaxations and searches for lower states under strain, in the DFT code (257 atoms): 7,780 s on 32 vCPUs (Intel Xeon 6975P-C).", "r²SCAN saddle search and search for lower states, in the DFT code (257 atoms): 3,998 s on 32 vCPUs (AMD EPYC 9755).", "r²SCAN saddle searches and searches for lower states under strain, in the DFT code (257 atoms): 20,989 s on 32 vCPUs (AMD EPYC 9755).", "HSE06 relaxation and search for lower states of the perfect supercell, in the DFT code (256 atoms): 89 s on one H100.", "HSE06 relaxation and search for lower states, in the DFT code (257 atoms): 122 s on one H100.", "HSE06 saddle search and search for lower states, in the DFT code (257 atoms): 150 s on one H100.", "PBEsol relaxation and search for lower states of the perfect supercell, in the DFT code (256 atoms): 365 s on 32 vCPUs (AMD EPYC 9755).", "PBEsol relaxation and search for lower states, in the DFT code (257 atoms): 365 s on 32 vCPUs (Intel Xeon 6975P-C).", "PBEsol saddle search and search for lower states, in the DFT code (257 atoms): 593 s on 32 vCPUs (Intel Xeon 6975P-C)."]}